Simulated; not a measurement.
{"formula": "Zr3FeRu2", "space_group": "P4/mmm", "property": "magnetocrystalline anisotropy and orbital moments", "method": {"name": "r²SCAN with spin–orbit coupling, in the projected form, by second variation, summed by tetrahedra", "program": "dft", "known_error": "On 20 ferromagnetic metals in our tests, given their measured structures and orders, it had the measured easy direction for 16 and the anisotropy constant within a factor of two for 10, but another order can reverse its sign. r²SCAN has no unique form for spins that can tilt. On 60 random magnets with small cells, in the DFT code but with smearing, older PAW data and coarser k-meshes, the spin–orbit part in its multicollinear form, which we trust less, differed from the projected form's by a median of 21%, and had the other sign for 6. In the projected form, second variation came within 10% of self-consistent runs for 56 of the 58 of those that had both."}, "notes": ["The anisotropy is for 0 K, and includes the dipolar energy. We haven't tested the orbital moments against measurements.", "An element's sites are numbered as they come in the structure.", "The remaining notes are on the crystal's structure and ground state.", "r²SCAN puts the magnetic metals Cr, Fe and Co too low in energy beside many of their compounds, so one that has been made can seem unstable, most of all where that element is among its competing phases.", "r²SCAN can give a metal moments that are too large, or that the real one lacks, and can choose the wrong order."], "structure": {"cell": {"a": 3.243, "c": 9.682}, "sites": [["Zr", "1a", 0, 0, 0], ["Zr", "2g", 0, 0, 0.3385], ["Fe", "1d", 0.5, 0.5, 0.5], ["Ru", "2h", 0.5, 0.5, 0.1675]], "relaxed_in": "r²SCAN", "starting_structure": "a calculated one from the Alexandria database"}, "values": {"anisotropy_constant_MJ_per_m3": -0.058, "anisotropy_energy_meV_per_magnetic_atom": -0.037, "easy_plane_at_right_angles_to": "c", "direction_is_clear_of_the_k_point_error": true, "orbital_moments_μB": {"spins along c": {"Zr2": -0.008, "Fe": 0.027}, "spins along a": {"Zr2": -0.011, "Fe": 0.024}}}, "ground_state": {"method": "r²SCAN", "program": "dft", "energy_above_hull_meV_per_atom": 37, "magnetic_order": "antiferromagnetic"}, "notes_on_the_results": {"notes": ["In the calculated order, spins are parallel out to 9.17 Å, and opposed in all of the Fe–Fe pairs at 9.68 Å and in none at 9.73 Å. The real crystal's pattern can be another.", "Spin–orbit coupling is added to the collinear state by second variation. In r²SCAN the spin moments within atomic spheres are Zr2 ±0.24, Fe ±1.50, Ru ±0.04 μB.", "The spins lie in the plane at right angles to c. Along c they cost 0.0366 meV per magnetic atom more, so K = −0.058 MJ/m³, to within about 0.003 from the k-points and how they are summed.", "In meV per magnetic atom, the energy along a less that along c is made of −0.0305 from spin–orbit coupling in second variation with smearing, +0.0015 from removing the smearing and −0.0076 from the dipolar fields between the atoms (without a sample's shape). Half the change in each element's spin–orbit energy is Zr −0.0324, Fe +0.0088, Ru −0.0043. That splits what two elements cause together equally between them, and would add up to the first part if second order were exact.", "Orbital moments are means over a site's atoms, projected on orthogonalised (Löwdin) atomic orbitals, in second variation, and positive where parallel to the atom's spin.", "The dipolar part is summed over the spin density of the run without spin–orbit coupling. It leaves out each atom's field on itself, taking an atom to be all the points that lie nearest to it. With touching spheres as the atoms, it would be −0.0061 meV per magnetic atom, in place of −0.0076.", "In its projected form, r²SCAN sees the spin density only along the direction that is being tested, so a tilt of the spins away from that direction has no exchange field.", "The finest k-mesh has 1,568 points. The directions' energies are summed on it by tetrahedra, which have no smearing but converge more slowly with the k-mesh. The density, the spin and orbital moments and the elements' shares have a Gaussian smearing of 0.1 eV. The PAW data and the cutoff, of 561 eV, are the defaults of the DFT code."]}, "run_times": {"this_property": ["r²SCAN single point (12 atoms, 196 k-points, spin-polarised): 2.2 min on 4 vCPUs (Intel Xeon).", "NumPy and SciPy, dipolar sum over the spin density: 15 s on 4 vCPUs (Intel Xeon).", "r²SCAN single point with force-theorem magnetic anisotropy, continued from the converged state, 2 runs (12 atoms, 196 k-points, spin-polarised): 7.7 min and 20 min (1,568-point k-mesh for the non-self-consistent bands) on 4 vCPUs (Intel Xeon).", "Together these used 2.0 vCPU-hours."]}}